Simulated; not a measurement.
{"material": "amorphous SiO₂/largely crystalline HfO₂ with an oxide layer of 75% U and 25% Be", "family": "dipole layers between amorphous silica and largely crystalline hafnia", "design": {"dopant": "Be", "codopant": "U", "share": 75}, "added_cations_1e14_per_cm2": {"Be": 1.81, "U": 5.44}, "method": "Learned potentials made this structure. NEP89 quenched the two films, and PET-MAD relaxed them, and then, with every mass set to 25 u, melted the middle of the stack at 5000 K, held it at 3200 K for 4.5 ps, cooled it to 1400 K in 9 ps and then to 100 K, and relaxed it. r²SCAN at 500 eV (PAW, Γ point, dipole correction) then relaxed it for up to 12 steps, towards 0.12 eV/Å. Atoms tagged 0 stayed where the potentials put them, and those tagged 2 moved as one body. The undoped stacks' and crystalline oxides' values were calculated beforehand in the DFT code, with the same PAW files. A threshold shift is the vacuum step of a blank, which is the same stack with a layer of HfO₂, less this stack's.", "check_against_measurements": "This method missed its check: for six elements, differences between mean shifts were 0.32 V off, where 0.25 was allowed and predicting no change gives 0.44. That supports a large change's direction, and not its size. The other quantities are unchecked. No measured shift was compared for Be. No measured shift was compared for U.", "limits": "There is no silicon channel, gate metal or fixed charge, and the layer was put at the interface by hand. The potentials have no explicit long-range electrostatics. PET-MAD's energies favour large dipoles more than r²SCAN's do, so it probably exaggerates differences between layers. The slab's free faces can set its gap. The melt's height is fixed by an assumed volume for each oxide, which the added thickness mostly repeats.", "note": "This is one small glass. Its step scatters from glass to glass by 0.6 to 1.2 V, depending on the layer, so only the mean of many is a prediction. A state's shares are as the DFT code divides it among the atoms, and another division would give other shares.", "zero_of_the_shifts": "The blank only adds HfO₂ to HfO₂, which should shift nothing, yet its vacuum step lies 0.26 ± 0.05 V from that of the stack with no layer, for an unknown cause. So the zero of these shifts is unsure by about that much, and those from the blank were mostly more negative than the measured ones. This layer's mean shift is negative from the blank and positive from the stack with no layer, so the calculation doesn't show which way it moves a threshold.", "threshold_shift_of_all_cells_V": {"mean": -0.044, "standard_error": 0.062, "cells": 123, "mean_from_the_stack_with_no_layer": 0.228}, "r2SCAN": {"vacuum_step_hafnia_less_silica_eV": -1.403, "slab_gap_eV": 1.523, "highest_filled_state_shares": {"O": 0.96, "Si": 0.0, "Hf": 0.04, "Be": 0.0, "U": 0.0}, "lowest_empty_state_shares": {"O": 0.1, "Si": 0.0, "Hf": 0.0, "Be": 0.0, "U": 0.89}, "threshold_shift_V": -0.237, "largest_force_left_eV_per_angstrom": 0.083, "dopants": {"Be": {"effective_coordination_number": 2.91, "oxygen_bond_angstrom": 1.543, "share_of_its_oxygens_on_Si": 0.4, "share_of_its_oxygens_on_Hf": 0.0}, "U": {"effective_coordination_number": 4.34, "oxygen_bond_angstrom": 2.001, "share_of_its_oxygens_on_Si": 0.11, "share_of_its_oxygens_on_Hf": 0.61}}, "Si_O_Si_bridges": 44, "oxygens_on_one_Si": 8, "O_O_bonds": 0}, "HSE06_on_that_structure": {"vacuum_step_hafnia_less_silica_eV": -1.472, "slab_gap_eV": 2.932}, "structure_from_the_learned_potentials": {"cell_angstrom": [10.5, 10.5, 30.0], "elements": "O O Si O Si O Si O O O O Si O Si O O Si O O O O O O Si O O O O Si O O O Si Si Si O O Si O O Si O Si O O Si Si O O Si O Si Si O Si Si O O O O O O O O O O O Si O O Si Si O O Hf Hf O O O Hf Hf O O O O Hf Hf O Hf O Hf Hf O O O O O O O Hf Hf O O O O O O O O O Hf Hf O O O Hf Hf O O Hf O Hf O O O O Hf O Hf Hf O Hf Hf O O O O O Hf O Hf O O O O Be O O O U O O O O Be O O O O O U O U U O O O O O U U O", "tags": "0000110011101101010100000011000010000101101100111010111101000110010010101112212211121221222121112122111121111221121212222122211122211222121212211111111111111111111111111111", "positions_angstrom": [[2.664, 7.051, 7.548], [5.564, 3.476, 8.02], [6.219, 0.589, 7.05], [2.446, 10.055, 8.96], [5.496, 4.068, 11.622], [9.81, 10.418, 9.444], [6.163, 3.412, 6.519], [1.375, 8.033, 5.515], [3.68, 2.872, 16.877], [6.615, 6.845, 10.116], [10.29, 7.366, 12.44], [8.824, 4.387, 7.337], [5.066, 5.613, 11.817], [8.697, 10.202, 14.604], [7.292, 1.156, 8.162], [0.764, 5.654, 10.703], [5.41, 6.345, 6.026], [4.02, 7.115, 9.892], [6.736, 7.254, 5.716], [3.298, 9.685, 13.434], [0.376, 8.959, 7.767], [8.032, 5.595, 8.017], [9.531, 3.603, 8.577], [0.558, 3.048, 8.599], [3.46, 4.846, 8.598], [6.916, 9.828, 6.315], [5.323, 3.276, 13.016], [7.78, 3.932, 14.287], [0.179, 8.973, 6.168], [4.008, 6.889, 5.332], [3.392, 2.081, 8.62], [5.607, 4.732, 5.702], [0.67, 4.146, 11.346], [7.649, 8.38, 6.507], [3.836, 6.4, 8.475], [9.908, 4.815, 6.196], [5.872, 1.86, 6.052], [4.858, 9.254, 13.186], [5.21, 6.528, 7.624], [0.87, 8.391, 10.272], [8.277, 3.007, 11.404], [7.77, 8.082, 8.117], [5.239, 6.971, 10.964], [9.176, 6.979, 10.012], [9.162, 8.438, 5.869], [3.307, 0.58, 7.997], [7.88, 6.817, 9.107], [9.617, 3.793, 11.808], [7.07, 4.046, 11.159], [0.934, 4.253, 6.091], [9.884, 3.47, 16.385], [4.21, 3.451, 8.883], [8.322, 0.671, 9.446], [8.37, 10.012, 13.038], [0.776, 9.573, 9.176], [7.273, 0.289, 12.137], [0.987, 2.714, 5.469], [4.617, 3.39, 10.45], [1.383, 4.032, 7.62], [1.86, 5.415, 5.458], [4.829, 0.07, 7.746], [1.063, 3.099, 10.123], [8.638, 2.065, 10.168], [2.594, 0.757, 6.542], [7.766, 3.491, 6.538], [6.136, 0.072, 17.337], [0.278, 0.039, 5.662], [2.464, 6.873, 5.928], [5.111, 8.204, 11.979], [0.528, 1.597, 7.851], [0.03, 7.111, 10.893], [1.073, 1.298, 6.321], [7.929, 7.143, 20.438], [2.477, 6.6, 19.867], [6.473, 3.482, 19.185], [2.649, 8.72, 24.248], [1.179, 8.723, 22.854], [5.166, 3.44, 20.921], [9.15, 8.731, 22.647], [2.651, 1.718, 24.247], [9.048, 5.298, 20.524], [9.183, 10.435, 17.593], [2.586, 3.6, 20.652], [1.503, 10.471, 24.668], [5.309, 8.656, 14.617], [2.65, 5.216, 24.245], [0.067, 3.469, 23.132], [2.717, 6.849, 16.952], [7.904, 5.221, 24.232], [3.948, 6.969, 24.618], [5.313, 6.97, 23.142], [3.809, 1.894, 20.54], [3.947, 10.469, 24.623], [7.878, 3.531, 20.656], [10.376, 0.037, 20.992], [5.286, 6.605, 20.885], [9.15, 1.72, 22.65], [2.485, 1.583, 18.997], [1.182, 5.219, 22.849], [5.311, 10.47, 23.144], [9.431, 8.732, 20.547], [5.394, 6.974, 17.111], [5.026, 0.27, 20.95], [10.109, 2.155, 18.752], [3.896, 8.724, 22.662], [1.613, 7.604, 14.354], [10.314, 6.921, 21.109], [10.299, 8.162, 18.831], [3.835, 9.693, 16.862], [6.425, 8.721, 22.848], [5.314, 3.469, 23.142], [6.086, 8.784, 16.433], [10.4, 3.359, 20.995], [6.428, 1.718, 22.855], [2.083, 4.641, 17.965], [0.069, 6.97, 23.13], [9.56, 8.662, 16.906], [9.2, 6.973, 24.6], [6.757, 10.468, 24.666], [7.902, 8.722, 24.234], [9.153, 5.222, 22.647], [1.179, 6.616, 18.355], [1.503, 3.47, 24.668], [9.199, 10.473, 24.61], [3.899, 1.717, 22.661], [5.093, 1.835, 18.914], [1.157, 3.373, 19.229], [7.935, 10.166, 20.422], [7.905, 1.719, 24.238], [0.065, 10.473, 23.135], [3.948, 3.466, 24.618], [9.112, 1.677, 20.52], [8.754, 1.792, 17.211], [6.428, 5.221, 22.848], [6.758, 3.474, 24.663], [1.506, 6.968, 24.663], [2.664, 4.796, 15.005], [9.198, 3.472, 24.603], [3.76, 5.31, 20.516], [3.899, 5.216, 22.661], [6.289, 0.066, 19.395], [1.181, 1.721, 22.853], [6.759, 6.972, 24.661], [4.904, 4.946, 18.778], [7.625, 1.714, 19.014], [0.423, 6.797, 13.653], [7.137, 3.053, 16.911], [10.434, 5.117, 19.101], [5.319, 4.53, 15.648], [6.415, 2.743, 14.734], [7.881, 9.119, 15.51], [5.796, 0.036, 12.749], [1.157, 8.863, 16.824], [10.218, 6.581, 16.773], [1.529, 4.598, 13.958], [2.191, 0.699, 15.637], [10.188, 9.707, 14.967], [7.396, 10.387, 10.57], [8.32, 1.193, 15.19], [7.589, 5.205, 18.791], [1.99, 9.322, 15.087], [7.677, 7.989, 17.743], [3.806, 1.072, 17.092], [6.379, 6.938, 19.045], [8.106, 6.459, 15.174], [5.154, 1.44, 15.208], [0.188, 5.392, 14.27], [1.642, 3.984, 12.59], [5.517, 8.712, 19.13], [3.796, 5.29, 16.54], [9.119, 5.105, 15.756], [7.626, 1.878, 12.455]]}, "structure_after_r2SCAN": {"cell_angstrom": [10.5, 10.5, 30.0], "elements": "O O Si O Si O Si O O O O Si O Si O O Si O O O O O O Si O O O O Si O O O Si Si Si O O Si O O Si O Si O O Si Si O O Si O Si Si O Si Si O O O O O O O O O O O Si O O Si Si O O Hf Hf O O O Hf Hf O O O O Hf Hf O Hf O Hf Hf O O O O O O O Hf Hf O O O O O O O O O Hf Hf O O O Hf Hf O O Hf O Hf O O O O Hf O Hf Hf O Hf Hf O O O O O Hf O Hf O O O O Be O O O U O O O O Be O O O O O U O U U O O O O O U U O", "tags": "0000110011101101010100000011000010000101101100111010111101000110010010101112212211121221222121112122111121111221121212222122211122211222121212211111111111111111111111111111", "positions_angstrom": [[2.664, 7.051, 7.548], [5.564, 3.476, 8.02], [6.219, 0.589, 7.05], [2.446, 10.055, 8.96], [5.566, 4.065, 11.59], [9.833, 10.412, 9.438], [6.163, 3.412, 6.519], [1.375, 8.033, 5.515], [3.916, 2.803, 16.808], [6.641, 6.793, 10.088], [10.327, 7.296, 12.437], [8.824, 4.387, 7.337], [5.124, 5.602, 11.817], [8.893, 10.129, 14.485], [7.292, 1.156, 8.162], [0.82, 5.653, 10.667], [5.41, 6.345, 6.026], [4.035, 7.099, 9.902], [6.736, 7.254, 5.716], [3.428, 9.691, 13.314], [0.376, 8.959, 7.767], [8.032, 5.595, 8.017], [9.531, 3.603, 8.577], [0.558, 3.048, 8.599], [3.46, 4.846, 8.598], [6.916, 9.828, 6.315], [5.481, 3.293, 13.015], [8.011, 3.964, 14.233], [0.179, 8.973, 6.168], [4.008, 6.889, 5.332], [3.392, 2.081, 8.62], [5.607, 4.732, 5.702], [0.74, 4.152, 11.321], [7.649, 8.38, 6.507], [3.836, 6.4, 8.475], [9.908, 4.815, 6.196], [5.872, 1.86, 6.052], [4.992, 9.244, 13.114], [5.21, 6.528, 7.624], [0.884, 8.391, 10.28], [8.358, 3.013, 11.364], [7.77, 8.082, 8.117], [5.281, 6.944, 10.932], [9.203, 6.966, 10.008], [9.162, 8.438, 5.869], [3.307, 0.58, 7.997], [7.908, 6.814, 9.094], [9.689, 3.796, 11.79], [7.134, 4.028, 11.112], [0.934, 4.253, 6.091], [10.227, 3.35, 16.252], [4.21, 3.451, 8.883], [8.352, 0.669, 9.409], [8.524, 9.999, 12.924], [0.792, 9.564, 9.171], [7.386, 0.29, 12.094], [0.987, 2.714, 5.469], [4.652, 3.388, 10.451], [1.383, 4.032, 7.62], [1.86, 5.415, 5.458], [4.829, 0.07, 7.746], [1.096, 3.089, 10.111], [8.699, 2.047, 10.148], [2.594, 0.757, 6.542], [7.766, 3.491, 6.538], [6.393, 0.019, 17.19], [0.278, 0.039, 5.662], [2.464, 6.873, 5.928], [5.229, 8.204, 11.916], [0.528, 1.597, 7.851], [0.06, 7.095, 10.877], [1.073, 1.298, 6.321], [8.29, 7.047, 20.301], [2.855, 6.49, 19.828], [6.854, 3.38, 19.06], [3.103, 8.601, 24.113], [1.632, 8.604, 22.719], [5.577, 3.33, 20.796], [9.603, 8.612, 22.512], [3.105, 1.599, 24.112], [9.376, 5.226, 20.413], [9.411, 10.298, 17.448], [2.987, 3.472, 20.542], [1.957, 10.352, 24.534], [5.395, 8.622, 14.548], [3.104, 5.097, 24.11], [0.52, 3.35, 22.997], [2.894, 6.798, 16.923], [8.357, 5.103, 24.097], [4.402, 6.85, 24.483], [5.767, 6.852, 23.007], [4.212, 1.779, 20.433], [4.401, 10.35, 24.488], [8.287, 3.428, 20.508], [10.77, -0.082, 20.851], [5.675, 6.52, 20.743], [9.604, 1.602, 22.515], [2.844, 1.445, 18.915], [1.636, 5.1, 22.714], [5.765, 10.351, 23.01], [9.796, 8.645, 20.426], [5.627, 6.874, 16.981], [5.456, 0.164, 20.809], [10.488, 1.985, 18.61], [4.349, 8.605, 22.527], [1.787, 7.59, 14.224], [10.73, 6.805, 20.918], [10.617, 8.111, 18.678], [4.084, 9.598, 16.736], [6.879, 8.602, 22.714], [5.768, 3.35, 23.007], [6.266, 8.721, 16.327], [10.832, 3.178, 20.865], [6.881, 1.6, 22.72], [2.446, 4.553, 17.946], [0.522, 6.852, 22.996], [9.789, 8.53, 16.741], [9.654, 6.855, 24.465], [7.211, 10.349, 24.532], [8.356, 8.603, 24.099], [9.607, 5.103, 22.512], [1.445, 6.506, 18.424], [1.957, 3.352, 24.534], [9.652, 10.354, 24.475], [4.353, 1.598, 22.526], [5.442, 1.749, 18.779], [1.52, 3.203, 19.144], [8.316, 10.07, 20.278], [8.359, 1.6, 24.103], [0.519, 10.354, 23.0], [4.401, 3.347, 24.483], [9.502, 1.542, 20.393], [9.091, 1.68, 17.089], [6.881, 5.103, 22.713], [7.212, 3.355, 24.528], [1.959, 6.849, 24.528], [2.878, 4.762, 14.962], [9.652, 3.353, 24.468], [4.127, 5.177, 20.426], [4.353, 5.097, 22.526], [6.662, -0.037, 19.244], [1.635, 1.602, 22.718], [7.213, 6.853, 24.526], [5.277, 4.874, 18.678], [7.981, 1.612, 18.885], [0.558, 6.778, 13.613], [7.518, 3.042, 16.813], [10.732, 4.936, 18.982], [5.525, 4.45, 15.584], [6.664, 2.752, 14.657], [8.051, 9.052, 15.374], [5.934, 0.028, 12.746], [1.393, 8.913, 16.67], [10.541, 6.492, 16.751], [1.72, 4.584, 13.926], [2.496, 0.712, 15.577], [10.388, 9.597, 14.819], [7.418, 10.401, 10.532], [8.582, 1.13, 15.087], [7.943, 5.127, 18.654], [2.226, 9.299, 14.987], [7.938, 7.912, 17.627], [4.094, 1.003, 16.991], [6.689, 6.831, 18.914], [8.415, 6.427, 15.3], [5.421, 1.435, 15.142], [0.37, 5.367, 14.279], [1.737, 3.99, 12.55], [5.828, 8.627, 18.949], [4.014, 5.255, 16.504], [9.395, 5.008, 15.801], [7.731, 1.883, 12.443]]}, "run_times": ["melt and quench of 2 cells with the learned potential PET-MAD, 64 runs (172 atoms): 2,895 to 4,950 s each on 4 vCPUs (AMD EPYC, Intel Xeon).", "r²SCAN relaxation, 128 runs (172 atoms): 465 to 4,455 s each on 16 vCPUs (AMD EPYC, Intel Xeon).", "HSE06 single point, 4 runs (172 atoms): 569 to 924 s each on 16 vCPUs (AMD EPYC)."]}